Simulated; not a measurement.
{"formula": "RaIn2F8", "space_group": "C2/m", "property": "refractive index and optical absorption", "method": {"name": "r²SCAN by independent particles, moved to HSE06's gap, without excitons, local fields, phonons or spin–orbit coupling", "program": "dft", "known_error": "In our tests on 54 crystals with direct gaps over 1.2 eV, it missed the refractive index measured below the gap by 3% on average, while Abbe numbers were about a quarter too high, and absorption near the edge was often only half the measured."}, "notes": ["The onsets rest on HSE06's gap, which is too narrow in such halides, and leave out excitons, which lower a real edge and so take back part of that error. In our tests on five, that gap lay from 1.5 eV under the measured edge of absorption to 0.3 above it.", "The remaining notes are on the crystal's structure and ground state.", "Nearly all the compounds of Ra from which the hull is built are copies of like elements' compounds, so a missing competing phase is likelier than usual.", "The gap of a halide in r²SCAN is typically 25 to 35% too narrow, by our tests."], "values": {"refractive_index_at_long_wavelengths": 1.59, "electronic_permittivity": 2.52, "refractive_index_at_589_nm": 1.6, "refractive_index_at_589_nm_by_polarisation": {"at 36° from c": 1.59, "at 28° from a": 1.6, "along b": 1.61}, "birefringence_at_long_wavelengths": 0.014, "birefringence_at_589_nm": 0.015, "abbe_number": 77, "onset_of_direct_absorption_at_1_per_μm_eV": 6.28, "onset_above_band_gap_eV": 0.4, "onset_of_direct_absorption_at_10_per_μm_eV": 7.06, "direct_absorption_at_589_nm_per_μm": 0, "efficiency_of_an_ideal_solar_cell_0.5_μm_thick_by_direct_absorption_percent": 0.0}, "structure": {"cell": {"a": 6.756, "b": 10.429, "c": 4.202, "beta": 97.73}, "sites": [["Ra", "2a", 0, 0, 0], ["In", "4h", 0, 0.3268, 0.5], ["F", "4g", 0, 0.2696, 0], ["F", "4i", 0.4031, 0, 0.234], ["F", "8j", 0.1883, 0.1439, 0.5557]], "relaxed_in": "r²SCAN", "starting_structure": "a guess, made by putting other elements into another crystal's structure, with its cell estimated from like compounds, by learned potentials and a fit to DFT's volumes"}, "ground_state": {"method": "r²SCAN", "program": "dft", "energy_above_hull_meV_per_atom": 2, "magnetic_order": "none"}, "notes_on_the_results": {"notes": ["Every transition is moved up by 1.38 eV, which makes the least direct gap 5.87 eV, as in HSE06. That is also its band gap.", "The transition across r²SCAN's least direct gap, at Γ, is weak: its Kane energy 2|p|²/m is 0.58 eV, as a mean over polarisations. The first transition at that point whose mean Kane energy is 1 eV or more lies 0.57 eV higher.", "Direct absorption that is under 1 per μm, but can still matter in a thick piece, begins at the least direct gap of 5.87 eV.", "Some polarisation reaches 1 per μm at 5.91 eV, and at 6.59 eV all of them do, a spread of 0.68 eV. The first polarisation lies at 27° from c and the last at 49° from a, 76° apart.", "Up to 13 eV, the mean ε₂, smoothed by 0.1 eV, has peaks of 1.2 at 8.9 eV and 2.2 at 12.7 eV."]}, "run_times": {"this_property": ["HSE06 single point with band energies (11 atoms, 36 k-points, bands at 4 k-points): 13 s on 16 vCPUs (Intel Xeon).", "r²SCAN single point with independent-particle optics, 2 runs (11 atoms, 120 k-points): 30 s (1 k-point for the optics, 25 empty bands) and 5.8 min (38 empty bands, k·p interpolation between the k-points) on 4 vCPUs (Intel Xeon).", "Together these used 29 vCPU-minutes."]}}